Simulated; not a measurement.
{"formula": "CaSc2In2", "space_group": "P4/mbm", "property": "plasma frequency and Fermi velocity", "method": {"name": "r²SCAN", "program": "The DFT code and BoltzTraP2 26.3.1", "known_error": "In our tests on 28 metals, its plasma frequencies missed the measured ones by 13% in the median and were mostly too high, most of all in the magnets Fe and FeSn, at 1.7 and 2.6 times the measured."}, "notes": ["BoltzTraP2 interpolated the bands from 1360 irreducible k-points. The sums over the Fermi surface are at 300 K, without spin–orbit coupling. The plasma frequency is Drude's, unscreened. All electrons are taken to have one mean free path λ, which isn't calculated. Correlations that make electrons heavier are left out.", "These are the figures of the magnetic order that is given, and can change much with that order.", "The remaining notes are on the crystal's structure and ground state.", "r²SCAN can give a metal moments that are too large, or that the real one lacks, and can choose the wrong order."], "caution": "The crystal's structure or ground state is in some doubt; see the notes after the results.", "values": {"plasma_frequency_eV": 2.78, "rms_fermi_velocity_1e5_m_per_s": 3.75, "resistivity_times_mean_free_path_1e-16_ohm_m2": 25.8, "lowest_plasma_frequency_eV": 2.27, "highest_plasma_frequency_eV": 3.59, "resistivity_times_mean_free_path_along_best_axis_1e-16_ohm_m2": 17.0, "resistivity_times_mean_free_path_along_worst_axis_1e-16_ohm_m2": 34.8}, "structure": {"cell": {"a": 8.831, "c": 3.23}, "sites": [["Ca", "2a", 0, 0, 0], ["Sc", "4g", 0.1199, 0.6199, 0], ["In", "4h", 0.3232, 0.8232, 0.5]], "relaxed_in": "r²SCAN", "starting_structure": "a calculated one from the Alexandria database"}, "ground_state": {"method": "r²SCAN", "program": "dft", "energy_above_hull_meV_per_atom": 98, "magnetic_order": "antiferromagnetic", "kind_of_order_is_decided_in_this_method": false}, "notes_on_the_results": {"notes": ["The plasma frequency is 2.27 eV in the ab plane and 3.59 along c, with a root mean square of 2.78. On their own k-mesh, these sums have 0.53 states per eV and atom at the Fermi level.", "The resistivity times λ is 34.8 × 10⁻¹⁶ Ω m² in the ab plane and 17.0 along c, with a harmonic mean of 25.8.", "The remaining notes are on the crystal's structure and ground state.", "The magnetic order is undecided, since the lowest states are too close to rank with confidence."]}, "run_times": {"this_property": ["r²SCAN single point with band energies, 10 runs (20 atoms, 176 k-points, spin-polarised): from 53 s (bands at 36 k-points) to 7.0 min (bands at 680 k-points) on 16 vCPUs, summing to 33 min.", "BoltzTraP2, band interpolation and Boltzmann transport, 5 runs (20 atoms): from 5 s (22 bands, 36 irreducible k-points) to 13 s (24 bands, 1,360 irreducible k-points) on 4 vCPUs (AMD EPYC), summing to 39 s.", "Together these used 8.8 vCPU-hours."]}}